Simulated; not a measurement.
{"material": "amorphous Si₇₃Ca₁₉Y₈ oxide", "family": "silicate glasses and oxynitrides", "design": {"base": "Si", "second": "Ca", "second_percent": 19, "third": "Y", "third_percent": 8, "fourth": null, "fourth_percent": 0, "nitrogen": 0}, "nominal_atomic_percent": {"Ca": 6.86, "O": 63.9, "Si": 26.35, "Y": 2.89}, "method": "One cell of this glass, which learned potentials quenched from the melt and DFT then relaxed. One cell's values scatter about the glass's. Springs kept the hot anions from pairing. So fast a quench leaves more disorder than a real glass has, and the composition may really crystallise or unmix. VASP then calculated the cells in r²SCAN+rVV10 at one k-point, without spin. A cell counts as relaxed if no force is over 0.15 eV/Å. A learned potential proposes how the ions follow a strain or a field, and directions in which it slides are pinned. That can leave one cell's modulus a fifth too high. The moduli are Voigt's averages, an upper bound. Neighbours are counted within 1.32 times the cation's usual distance to its three nearest anions, and their means are over the cations. The mean bond length averages each kind of bond's median. The formation energy is from the elements' crystals and molecules, whose runs had their own cutoff and k-meshes, with no correction. The electrons' responses are plain r²SCAN's. The spectrum is of independent electrons on a finer mesh, with the empty bands raised by HSE06's shift. Tauc's line is fitted where α is 30,000 to 200,000 per cm, and no gap is given where it ends well below the cells' lowest transitions. The index is at 633 nm, from ε∞ in a finite field, with that spectrum's dispersion.", "check_against_measurements": {"summary": "Against measurements on dense films and bulk glasses of oxides and oxynitrides, this method's mean error, and its root-mean-square error in a change, were: density 1% low and 5% (45 cases); Young's modulus 18% low and 21% (29 cases); index 1% high and 3% (34 cases); dielectric constant κ 3% low and 37% (76 cases); Tauc gap 13% low and 23% (31 cases, and 1 with no value). Over amorphous materials of all sorts, they were 1% high and 2% for 50 bond lengths, and 1% high and 13% for 53 coordination numbers. No formation energy or thermal conductivity was compared.", "properties": {"density": {"bar": "met", "least_change_taken_as_resolved": "12%"}, "Young's modulus": {"bar": "missed, with an error in a change of 21% (23% among films), against a bar of 11% and 64% for predicting no change", "least_change_taken_as_resolved": "26%"}, "refractive index": {"bar": "missed, with an error in a change of 4.1% among films, against a bar of 3.5% and 19% for predicting no change", "least_change_taken_as_resolved": "7%"}, "dielectric constant κ": {"bar": "missed, with an error in a change of 37% (45% among films), against a bar of 15% and 90% for predicting no change", "least_change_taken_as_resolved": "57%"}, "Tauc gap": {"bar": "missed, with an error in a change of 23%, against a bar of 9% and 39% for predicting no change", "least_change_taken_as_resolved": "26%"}, "mean bond length": {"bar": "missed, with an error in a change of 2.7% among films, against a bar of 2% and 22% for predicting no change", "least_change_taken_as_resolved": "4%"}, "mean coordination number": {"bar": "missed, with an error in a change of 13% (15% among films), against a bar of 10% and 69% for predicting no change", "least_change_taken_as_resolved": "17%"}}}, "atoms_in_the_cell": {"Ca": 6, "O": 64, "Si": 26, "Y": 4}, "density_g_per_cm3": 2.79, "youngs_modulus_gpa": 74.669, "mean_coordination": 4.5, "mean_bond_length_angstrom": 1.877, "formation_energy_ev_per_atom": -3.125, "static_dielectric_constant": 6.493, "refractive_index": 1.587, "tauc_gap_ev": 6.69, "bulk_modulus_gpa": 45.882, "shear_modulus_gpa": 30.384, "electronic_dielectric_constant": 2.481, "hse06_gap_between_levels_at_gamma_ev": 5.344, "failures": [], "structure_from_the_learned_potential": {"cubic_cell_side_angstrom": 11.229, "positions_angstrom": {"Ca": [[10.843, 0.915, 4.809], [9.206, 6.314, 8.379], [3.17, 9.395, 7.048], [1.355, 6.887, 9.567], [8.565, 9.421, 3.726], [10.797, 2.104, 1.635]], "O": [[9.711, 5.503, 3.829], [0.361, 8.209, 6.15], [1.198, 7.396, 3.795], [1.789, 0.814, 0.691], [7.241, 8.65, 5.564], [8.039, 6.316, 6.461], [8.954, 10.335, 9.483], [5.179, 4.445, 6.049], [0.869, 4.907, 4.677], [7.805, 10.431, 0.576], [9.357, 7.716, 2.44], [10.057, 4.13, 6.103], [0.829, 1.261, 6.603], [9.546, 9.642, 7.129], [3.22, 7.455, 8.355], [7.238, 11.129, 5.147], [5.26, 3.272, 8.409], [7.562, 1.411, 8.768], [5.148, 6.484, 9.917], [10.964, 9.552, 3.958], [5.769, 6.727, 4.919], [3.739, 8.068, 0.246], [6.078, 1.941, 6.362], [1.238, 0.953, 9.331], [5.169, 6.296, 1.369], [10.506, 2.965, 3.728], [0.706, 4.293, 0.759], [8.236, 2.487, 1.574], [3.28, 5.939, 4.826], [0.995, 10.121, 7.727], [7.452, 5.834, 2.562], [10.94, 7.926, 8.608], [2.277, 5.579, 2.464], [0.857, 0.828, 2.996], [4.956, 9.073, 9.35], [6.202, 9.421, 2.616], [3.567, 0.444, 2.692], [2.084, 9.73, 2.143], [2.754, 10.172, 10.373], [0.448, 6.934, 0.543], [8.802, 1.792, 6.056], [3.742, 1.351, 10.373], [3.203, 0.307, 7.764], [6.942, 10.26, 7.608], [9.72, 2.825, 8.383], [10.41, 10.244, 0.584], [5.658, 7.42, 7.358], [5.189, 4.68, 3.424], [3.103, 3.355, 1.41], [6.176, 3.95, 1.128], [2.35, 9.422, 4.928], [10.745, 5.424, 9.887], [6.4, 0.71, 2.157], [5.109, 10.397, 0.417], [2.973, 5.576, 11.185], [4.943, 9.963, 5.659], [8.207, 3.481, 10.402], [6.223, 1.862, 11.017], [7.937, 8.046, 8.731], [7.224, 2.263, 4.013], [7.608, 3.85, 7.143], [9.58, 5.368, 1.163], [8.977, 0.432, 3.074], [9.446, 1.235, 10.718]], "Si": [[8.318, 9.491, 8.273], [6.049, 5.206, 2.162], [8.732, 2.163, 9.51], [7.796, 1.43, 2.735], [7.236, 2.97, 0.347], [2.264, 4.651, 1.154], [6.486, 9.999, 6.067], [4.786, 7.518, 8.696], [4.147, 9.439, 10.717], [7.326, 1.492, 5.43], [0.897, 8.734, 4.722], [4.287, 6.54, 0.061], [9.191, 10.822, 10.974], [9.049, 6.141, 2.507], [2.349, 0.542, 10.409], [2.011, 0.128, 2.193], [1.574, 0.503, 7.754], [10.569, 4.325, 4.545], [6.78, 7.156, 6.161], [4.827, 5.425, 4.828], [10.903, 5.531, 0.226], [6.439, 10.442, 1.41], [11.035, 9.018, 7.467], [1.888, 5.918, 3.978], [9.075, 3.164, 6.934], [6.018, 3.484, 7.044]], "Y": [[0.091, 8.693, 1.766], [4.066, 9.713, 3.58], [5.401, 1.217, 8.852], [4.481, 1.845, 1.155]]}}, "structure_relaxed_by_dft": {"cubic_cell_side_angstrom": 11.184, "positions_angstrom": {"Ca": [[10.788, 0.883, 4.779], [9.154, 6.271, 8.287], [3.167, 9.384, 7.051], [1.34, 6.753, 9.451], [8.546, 9.388, 3.71], [10.773, 2.087, 1.626]], "O": [[9.687, 5.492, 3.818], [0.339, 8.147, 6.15], [1.165, 7.343, 3.79], [1.753, 0.803, 0.687], [7.221, 8.641, 5.53], [7.995, 6.276, 6.356], [8.915, 10.248, 9.474], [5.21, 4.497, 6.072], [0.884, 4.828, 4.629], [7.792, 10.377, 0.609], [9.318, 7.688, 2.416], [10.046, 4.127, 6.098], [0.801, 1.314, 6.561], [9.497, 9.615, 7.102], [3.2, 7.42, 8.321], [7.208, 11.113, 5.134], [5.267, 3.29, 8.426], [7.551, 1.383, 8.729], [5.149, 6.456, 9.872], [10.915, 9.515, 3.963], [5.713, 6.753, 4.85], [3.722, 8.041, 0.238], [6.065, 1.987, 6.356], [1.207, 0.979, 9.285], [5.114, 6.255, 1.378], [10.41, 2.932, 3.713], [0.688, 4.269, 0.747], [8.222, 2.484, 1.564], [3.256, 5.9, 4.822], [0.979, 10.112, 7.671], [7.409, 5.807, 2.566], [10.887, 7.903, 8.605], [2.276, 5.585, 2.429], [0.87, 0.838, 3.005], [4.933, 9.043, 9.29], [6.154, 9.376, 2.615], [3.566, 0.43, 2.667], [2.077, 9.676, 2.149], [2.734, 10.146, 10.306], [0.433, 6.889, 0.488], [8.782, 1.795, 6.042], [3.719, 1.371, 10.335], [3.181, 0.347, 7.727], [6.899, 10.228, 7.591], [9.742, 2.768, 8.366], [10.404, 10.193, 0.6], [5.622, 7.395, 7.293], [5.165, 4.631, 3.433], [3.074, 3.331, 1.416], [6.147, 3.922, 1.123], [2.34, 9.353, 4.937], [10.652, 5.354, 9.813], [6.382, 0.712, 2.167], [5.094, 10.374, 0.397], [2.949, 5.541, 11.102], [4.913, 9.941, 5.644], [8.185, 3.464, 10.342], [6.221, 1.824, 10.971], [7.881, 7.986, 8.652], [7.212, 2.292, 4.001], [7.629, 3.853, 7.186], [9.52, 5.33, 1.154], [8.955, 0.429, 3.071], [9.426, 1.212, 10.69]], "Si": [[8.269, 9.448, 8.242], [6.011, 5.172, 2.166], [8.721, 2.133, 9.478], [7.78, 1.439, 2.732], [7.216, 2.954, 0.338], [2.247, 4.63, 1.135], [6.457, 9.981, 6.045], [4.774, 7.484, 8.648], [4.123, 9.414, 10.661], [7.301, 1.521, 5.42], [0.881, 8.678, 4.725], [4.263, 6.51, 0.05], [9.172, 10.759, 10.954], [9.002, 6.113, 2.498], [2.325, 0.563, 10.357], [2.006, 0.124, 2.185], [1.547, 0.546, 7.707], [10.521, 4.293, 4.524], [6.742, 7.144, 6.093], [4.809, 5.416, 4.817], [10.827, 5.488, 0.198], [6.408, 10.403, 1.413], [10.984, 8.989, 7.454], [1.88, 5.876, 3.953], [9.085, 3.146, 6.935], [6.029, 3.519, 7.064]], "Y": [[0.109, 8.621, 1.752], [4.048, 9.655, 3.578], [5.38, 1.218, 8.828], [4.478, 1.845, 1.164]]}}, "run_times": ["melt and quench on the learned potential PET-MAD-S 1.6 (with VASP's single points, to correct its pressure), 6 runs (97 to 102 atoms): 4,007 to 6,619 s each on 4 vCPUs (AMD EPYC, Intel Xeon).", "r²SCAN+rVV10 relaxation in VASP, 6 runs (97 to 102 atoms): 371 to 961 s each on 16 vCPUs (AMD EPYC, Intel Xeon).", "r²SCAN response to a field in VASP, 4 runs (97 to 102 atoms): 1,479 to 2,853 s each on 16 vCPUs (AMD EPYC).", "r²SCAN+rVV10 force constants in VASP, 4 runs (97 to 102 atoms): 430 to 932 s each on 16 vCPUs (AMD EPYC, Intel Xeon).", "r²SCAN+rVV10 elastic constants in VASP, 6 runs (97 to 102 atoms): 957 to 1,688 s each on 16 vCPUs (AMD EPYC).", "HSE06 levels in VASP, 4 runs (97 to 102 atoms): 148 to 294 s each on 16 vCPUs (AMD EPYC, Intel Xeon).", "r²SCAN optical spectrum in VASP, 4 runs (97 to 102 atoms): 398 to 845 s each on 16 vCPUs (AMD EPYC, Intel Xeon)."]}